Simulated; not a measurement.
{"formula": "GaPSe4", "space_group": "P-42c", "property": "Bader charges", "method": {"name": "r²SCAN+rVV10, with Bader's analysis of the density", "program": "our DFT code", "known_error": "In our tests on over 100 crystals, our DFT code's and VASP's mean charges of an element differed by 0.01 e in the median, and by about 0.3 e at most, in perchlorates, where our DFT code's match a calculation with all the electrons."}, "notes": ["A Bader charge is not an oxidation state: in a salt it's usually smaller, and in an alloy it also counts how the atoms share the space.", "Our own script averages the atoms' charges, and gives any maximum of the density on a bond between two like atoms of a non-metal or metalloid to those atoms.", "The remaining notes are on the crystal's structure and ground state.", "The gap in r²SCAN+rVV10 is typically 20 to 30% too narrow, by our tests."], "values": {"mean_charges_e": {"Ga": 1.11, "P": 0.48, "Se": -0.4}, "mean_basin_volumes_Å3": {"Ga": 13.8, "P": 15.2, "Se": 34.0}}, "structure": {"cell": {"a": 6.111, "c": 8.85}, "sites": [["Ga", "2a", 0, 0, 0.25], ["P", "2b", 0.5, 0, 0.25], ["Se", "8n", 0.202, 0.2717, 0.6102]], "relaxed_in": "r²SCAN+rVV10", "starting_structure": "a calculated one, made by putting other elements into a structure from the Materials Project or the Crystallography Open Database and relaxing it with the learned potential PET-OMat"}, "ground_state": {"method": "r²SCAN+rVV10", "program": "our DFT code", "energy_above_hull_meV_per_atom": 13, "magnetic_order": "none"}, "notes_on_the_results": {"notes": ["The remaining notes are on the crystal's structure and ground state.", "The crystal lies 13 meV per atom above another structure of this formula, one built by analogy with a form of GaPS₄, in space group P2_1/c."]}, "run_times": {"this_property": ["Our DFT code, r²SCAN+rVV10 single point with Bader charges (12 atoms, 108 k-points): 30 s on 4 vCPUs (AMD EPYC)."]}}